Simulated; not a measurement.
{"formula": "MnAlGe", "space_group": "P4/nmm", "property": "plasma frequency and Fermi velocity", "method": {"name": "r²SCAN", "program": "The DFT code and BoltzTraP2 26.3.1", "known_error": "In our tests on 28 metals, its plasma frequencies missed the measured ones by 13% in the median and were mostly too high, most of all in the magnets Fe and FeSn, at 1.7 and 2.6 times the measured."}, "notes": ["BoltzTraP2 interpolated the bands from 220 irreducible k-points. The sums over the Fermi surface are at 300 K, without spin–orbit coupling. The plasma frequency is Drude's, unscreened. All electrons are taken to have one mean free path λ, which isn't calculated. Correlations that make electrons heavier are left out.", "These are the figures of the magnetic order that is given, and can change much with that order.", "The remaining notes are on the crystal's structure and ground state.", "r²SCAN can give a metal moments that are too large, or that the real one lacks, and can choose the wrong order."], "values": {"plasma_frequency_eV": 3.58, "rms_fermi_velocity_1e5_m_per_s": 4.85, "resistivity_times_mean_free_path_1e-16_ohm_m2": 20.0, "lowest_plasma_frequency_eV": 3.54, "highest_plasma_frequency_eV": 3.65, "resistivity_times_mean_free_path_along_best_axis_1e-16_ohm_m2": 18.8, "resistivity_times_mean_free_path_along_worst_axis_1e-16_ohm_m2": 20.7, "spin_polarisation_of_current_percent": 43}, "structure": {"origin_choice": 2, "cell": {"a": 3.859, "c": 5.981}, "sites": [["Mn", "2a", 0.75, 0.25, 0], ["Al", "2c", 0.25, 0.25, 0.2997], ["Ge", "2c", 0.25, 0.25, 0.7182]], "relaxed_in": "r²SCAN", "starting_structure": "a measured one from the Crystallography Open Database"}, "ground_state": {"method": "r²SCAN", "program": "dft", "energy_above_hull_meV_per_atom": 20, "magnetic_order": "ferromagnetic"}, "notes_on_the_results": {"notes": ["The plasma frequency is 3.54 eV in the ab plane and 3.65 along c, with a root mean square of 3.58.", "The resistivity times λ is 20.7 × 10⁻¹⁶ Ω m² in the ab plane and 18.8 along c, with a harmonic mean of 20.0.", "The mean plasma frequency is 3.02 eV for the majority spin and 1.91 eV for the minority spin, which add in squares. In these sums the two spins have 0.23 and 0.08 states per eV and atom, with root-mean-square velocities of 4.80 and 4.98 × 10⁵ m/s. With one relaxation time, the current's spin polarisation is 43%, in favour of the majority spin."]}, "run_times": {"this_property": ["r²SCAN single point with band energies, 3 runs (6 atoms, 1,296 k-points, spin-polarised): from 15 s (bands at 90 k-points) to 21 s (bands at 320 k-points) on 16 vCPUs (Intel Xeon), summing to 52 s.", "BoltzTraP2, band interpolation and Boltzmann transport, 2 runs (6 atoms): 8 s (7 bands, 90 irreducible k-points) and 11 s (10 bands, 220 irreducible k-points) on 4 vCPUs (AMD EPYC).", "Together these used 15 vCPU-minutes."]}}